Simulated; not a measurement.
{"formula": "GeS2", "space_group": "I-42d", "property": "Seebeck coefficient against doping and temperature", "of": {"carriers": "holes"}, "method": {"name": "Boltzmann equation at a constant relaxation time, on HSE06's bands with spin–orbit coupling, as our own script fitted them to its levels and r²SCAN's", "program": "The DFT code and BoltzTraP2 26.3.1"}, "notes": ["BoltzTraP2 interpolated the bands from 194 k-points that symmetry leaves distinct, and misses further points near the edges by about 1 meV.", "Each mass is that of one parabolic band with as many holes and the same conductivity or Seebeck coefficient.", "The values without an axis are for grains of all orientations side by side.", "While one sign of carrier conducts, the coefficient depends on how the relaxation time changes with energy, and not on its length. The second set of values has scattering in proportion to the density of states, which in doped crystals missed measurements by more, nearly always falling short, and sometimes had the wrong sign.", "Doping only moves the Fermi level in the static crystal's bands, which is crude at 10²¹ per cm³. Phonon drag and polarons are left out, and whether the crystal can be so doped or so heated isn't calculated.", "The remaining notes are on the crystal's structure and ground state.", "The measured crystal that matches it was made under high pressure, and may be only metastable at normal pressure.", "A real form can lie above another if it is made at high pressure or temperature. DFT can also misrank two forms, as r²SCAN puts rutile above anatase, and hcp Co above bcc.", "The gap in r²SCAN is typically 20 to 30% too narrow, by our tests."], "caution": "Some of these results are doubtful; see the notes after them.", "structure": {"cell": {"a": 5.676, "c": 9.018}, "sites": [["Ge", "4a", 0, 0, 0], ["S", "8d", 0.2283, 0.25, 0.125]], "relaxed_in": "r²SCAN", "starting_structure": "a measured one from the Crystallography Open Database"}, "values": {"net_doping_per_cm3": [1e+18, 1e+19, 1e+20, 1e+21], "seebeck_coefficient_microvolt_per_K": {"300 K": [529, 341, 208, 134], "600 K": [744, 547, 357, 190], "900 K": [807, 609, 412, 222]}, "seebeck_coefficient_with_scattering_by_density_of_states_microvolt_per_K": {"300 K": [404, 212, 54, -16], "600 K": [571, 374, 184, 42], "900 K": [667, 469, 274, 103]}, "seebeck_coefficient_by_axis_microvolt_per_K": {"a": {"300 K": [557, 368, 232, 142], "600 K": [762, 564, 372, 197], "900 K": [816, 618, 420, 227]}, "c": {"300 K": [496, 306, 170, 115], "600 K": [709, 512, 324, 170], "900 K": [787, 588, 392, 207]}}, "conductivity_over_relaxation_time_1e18_per_ohm_m_s": {"300 K": [0.028, 0.28, 2.3, 16], "600 K": [0.015, 0.15, 1.5, 12], "900 K": [0.011, 0.11, 1.0, 9.4]}, "conductivity_over_relaxation_time_by_axis_1e18_per_ohm_m_s": {"a": {"300 K": [0.023, 0.23, 2.1, 17], "600 K": [0.015, 0.15, 1.5, 13], "900 K": [0.011, 0.11, 1.1, 10]}, "c": {"300 K": [0.038, 0.37, 2.7, 14], "600 K": [0.015, 0.15, 1.4, 10], "900 K": [0.0091, 0.091, 0.89, 7.7]}}, "fermi_level_below_the_valence_band_top_eV": {"300 K": [-0.08, -0.02, 0.05, 0.14], "600 K": [-0.28, -0.16, -0.04, 0.1], "900 K": [-0.51, -0.33, -0.15, 0.04]}, "conductivity_mass_in_electron_masses": {"300 K": [1.0, 1.0, 1.2, 1.7], "600 K": [1.8, 1.9, 1.9, 2.3], "900 K": [2.7, 2.7, 2.7, 3.0]}, "seebeck_mass_in_electron_masses": {"300 K": [1.3, 1.4, 2.2, 5.2], "600 K": [3.5, 3.5, 3.7, 4.4], "900 K": [3.8, 3.8, 3.8, 3.9]}, "highest_power_factor_over_relaxation_time_1e10_W_per_m_K2_s": {"300 K": 29, "600 K": 44, "900 K": 46}, "doping_at_that_power_factor_per_cm3": {"300 K": 1e+21, "600 K": 1e+21, "900 K": 1e+21}, "seebeck_coefficient_at_that_power_factor_microvolt_per_K": {"300 K": 134, "600 K": 190, "900 K": 222}, "gap_of_these_bands_eV": 3.69}, "ground_state": {"method": "r²SCAN", "program": "dft", "energy_above_hull_meV_per_atom": 7, "magnetic_order": "none"}, "notes_on_the_results": {"notes": ["The bands are r²SCAN's, corrected by a fit to HSE06's own levels at 56 k-points. Near the edges the fit misses a point that is left out of it by about 3 meV, on average.", "The bands have a gap of 3.69 eV, against a gap of 2.96 eV in r²SCAN with spin–orbit coupling.", "Within 0.3 eV of their top, the valence bands have maxima at Γ (one valley), at a point near k = (0.62, 0, 0) (4 valleys, 0.10 eV lower) and at the zone-boundary point k = (0.5, 0.5, 0) (2 valleys, 0.29 eV lower). Here k is in the reciprocal axes of the conventional cell. Valleys with a barrier of under 15 meV between them count as one.", "The highest power factor is sought among the dopings of 10¹⁷ to 10²¹ per cm³ that give the coefficient the carriers' own sign, and leave the Fermi level within 0.5 eV of the gap. At 300, 600 and 900 K it is still rising at one of those limits.", "The remaining notes are on the crystal's structure and ground state.", "Its volume ends 6% larger than in the measured structure from which it began, which is beyond the usual error.", "The crystal lies 7 meV per atom above another structure of this formula, a measured one (COD 2106673) in space group P2_1/c, whose strongest bonds, judged by their lengths, form layers."], "on_the_method": {"known_error": "In our only tests with gaps over 1 eV in r²SCAN, on three oxides and TiCoSb, whose gaps reach 2.2 eV, it fell short of all 14 measured coefficients, typically by a third."}}, "run_times": {"this_property": ["r²SCAN+SOC single point with band energies, 4 runs (6 atoms, 75 k-points): from 12 s (bands at 4 k-points) to 23 s (bands at 30 k-points) on 4 vCPUs, summing to 68 s.", "r²SCAN+SOC single point with band energies, 2 runs (6 atoms, 75 k-points): 11 s (bands at 69 k-points) and 12 s (bands at 120 k-points) on 16 vCPUs (AMD EPYC).", "Gaussian-process model of a hybrid's correction to the bands, 3 runs: 1 to 2 s each on 4 vCPUs (AMD EPYC), summing to 4 s.", "HSE06+SOC single point with band energies, 2 runs (6 atoms, 32 k-points, light settings): 67 s (bands at 20 k-points) and 1.7 min (bands at 28 k-points) on 16 vCPUs (AMD EPYC).", "BoltzTraP2, band interpolation and Boltzmann transport (6 atoms, 16 bands, 194 irreducible k-points): 6 s on 4 vCPUs (AMD EPYC).", "BoltzTraP2, band interpolation and search for valleys (6 atoms, 16 bands, 194 irreducible k-points): 2 s on 4 vCPUs (AMD EPYC).", "Together these used 57 vCPU-minutes."]}}